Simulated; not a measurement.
{"formula": "Ca5Ge2N6", "space_group": "C2/m", "property": "vacancy", "of": {"defect": "N vacancy", "site": ["N", "4i", 0.3488, 0, 0.0826], "charge": 0}, "method": {"name": "r²SCAN supercell, relaxed in a fixed cell", "program": "dft", "known_error": "In 25 pure metals the vacancy's energy was 0.3 eV from the measured one on average and up to 1.1 eV off, and five vacancies other than O's in compounds with a gap were 0.2 to 1.1 eV too low; no alloy or metallic compound was checked, and of magnetic compounds only two oxides, whose O vacancies were 0.3 and 0.9 eV too high."}, "notes": ["It is in a supercell of 78 atoms that repeats every 10.3 Å.", "In the compound the chemical potential of N is at most its element's, and wherever it is lower, the vacancy costs less by as much.", "Only the neutral defect was calculated, though in a crystal with a gap a charged one may cost less.", "An element's sites are numbered in the order in which the structure lists them.", "The remaining notes are on the crystal's structure and ground state.", "The gap in r²SCAN is typically 20 to 30% too narrow, by our tests."], "caution": "The crystal's structure or ground state is in some doubt; see the notes after the results.", "values": {"formation_energy_with_its_atom_put_in_its_element_eV": 1.27, "the_same_with_no_atom_moved_eV": 2.68, "element_as": "N₂ molecules", "change_of_net_moment_muB": 1.0}, "structure": {"cell": {"a": 6.337, "b": 10.25, "c": 12.065, "beta": 97.84}, "sites": [["Ca", "4g", 0, 0.1917, 0], ["Ca", "4h", 0, 0.2504, 0.5], ["Ca", "4i", 0.0896, 0, 0.7086], ["Ca", "8j", 0.0562, 0.3251, 0.7608], ["Ge", "4i", 0.3108, 0, 0.4323], ["Ge", "4i", 0.3424, 0, 0.9243], ["N", "4i", 0.3488, 0, 0.0826], ["N", "4i", 0.3923, 0, 0.5936], ["N", "8j", 0.1854, 0.1507, 0.3714], ["N", "8j", 0.2362, 0.1537, 0.86]], "relaxed_in": "r²SCAN", "starting_structure": "a guess, made by putting other elements into another crystal's structure, and relaxing or resizing it with learned potentials"}, "ground_state": {"method": "r²SCAN", "program": "dft", "energy_above_hull_meV_per_atom": 0, "magnetic_order": "none"}, "notes_on_the_results": {"notes": ["Of the sites that DFT relaxed, the cheapest is N1.", "Relaxing moves the nearest atoms: 2 Ge by between 0.38 Å inwards and 0.12 Å outwards. The distances that shorten by 0.4 Å or more, to under 3.6 Å, are 2 Ca–N from 3.02 to 2.44 Å, 1 Ca–N from 4.00 to 3.30 Å and 2 N–N from 4.17 to 3.55 Å. One further N atom moves by 0.8 Å.", "The crystal's gap in r²SCAN is 2.73 eV, and the vacancy leaves 1.0 electrons in it, about 1.0 eV above the valence band, and 1.0 empty states in it, about 1.8 eV above the valence band.", "A learned potential (PET-OMat) gave DFT its first guesses, and found no other low minimum by pushing the atoms around this vacancy. From the undistorted crystal, DFT reached the same energy. Also relaxed: N2, 1.29 eV higher (its largest move is Ge's 0.21 Å and its highest filled level lies about 1.4 eV above the valence band); N3, 1.46 eV higher (its largest move is Ge's 0.30 Å and its highest filled level lies about 2.0 eV above the valence band); N4, 1.49 eV higher (its largest move is N's 0.59 Å, its shortest new contact is Ca–N at 2.48 Å and its highest filled level lies about 1.5 eV above the valence band).", "The remaining notes are on the crystal's structure and ground state.", "Learned potentials relaxed some other structures of this formula and put them higher, and DFT didn't calculate them, so one may still be lower."]}, "run_times": {"this_property": ["The learned potential PET-OMat, relaxations of a supercell with a vacancy (77 atoms, 4 defect positions): 60 s on 16 vCPUs (Intel Xeon).", "r²SCAN relaxation in a fixed cell, 13 runs (6 k-points): from 22 s (77 atoms, 7 steps) to 98 s (77 atoms, spin-polarised, 4 steps) on 16 vCPUs, summing to 12 min.", "r²SCAN single point, 18 runs: from 21 s (26 atoms, 54 k-points) to 2.2 min (77 atoms, 18 k-points, spin-polarised) on 16 vCPUs, summing to 17 min.", "r²SCAN single point (26 atoms, 18 k-points): 9 s on 4 vCPUs (Intel Xeon).", "Together these used 7.9 vCPU-hours.", "Its runs, timed or not, include those on the perfect crystal, but not any shared ones behind its element's energy."]}}